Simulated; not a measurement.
{"formula": "TiRh4Zn2In", "space_group": "P4/mmm", "property": "Bader charges", "method": {"name": "r²SCAN, with Bader's analysis of the density", "program": "our DFT code", "known_error": "In our tests on over 100 crystals, our DFT code's and VASP's mean charges of an element differed by 0.01 e in the median, and by about 0.3 e at most, in perchlorates, where our DFT code's match a calculation with all the electrons."}, "notes": ["A Bader charge is not an oxidation state: in a salt it's usually smaller, and in an alloy it also counts how the atoms share the space.", "Our own script averages the atoms' charges, and gives any maximum of the density on a bond between two like atoms of a non-metal or metalloid to those atoms.", "Electrons between the atoms, as in an electride, count as an atom's unless the density has a maximum there."], "structure": {"cell": {"a": 4.3, "c": 6.211}, "sites": [["Ti", "1a", 0, 0, 0], ["Rh", "4i", 0, 0.5, 0.2409], ["Zn", "1b", 0, 0, 0.5], ["Zn", "1c", 0.5, 0.5, 0], ["In", "1d", 0.5, 0.5, 0.5]], "relaxed_in": "r²SCAN", "starting_structure": "a calculated one from the Open Quantum Materials Database"}, "values": {"mean_charges_e": {"Ti": 1.56, "Rh": -0.75, "Zn": 0.38, "In": 0.68}, "mean_basin_volumes_Å3": {"Ti": 9.0, "Rh": 17.4, "Zn": 11.2, "In": 14.0}}, "ground_state": {"method": "r²SCAN", "program": "our DFT code", "energy_above_hull_meV_per_atom": 0, "magnetic_order": "none"}, "run_times": {"this_property": ["Our DFT code, r²SCAN single point with Bader charges (8 atoms, 768 k-points): 24 s on 4 vCPUs (AMD EPYC)."]}}